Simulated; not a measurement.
{"formula": "Ni21Al2B6", "space_group": "Fm-3m", "property": "relaxed structure and formation energy", "method": {"name": "r²SCAN", "program": "dft", "known_error": "On magnetic metals in our tests, it missed measured formation enthalpies by 0.08 eV per atom and volumes by 2% on average. Its competing phases and elements may have used any of our builds. Put on one zero, their energies agreed within 0.13 meV per atom in nine of ten, but about one magnetic run in fifty ended in another state."}, "notes": ["A learned potential took the relaxation's first steps, and DFT finished it. No distortion of lower symmetry was looked for, except any that an order of spins or orbitals brings, so the crystal may be unstable against one.", "The hull is built from a list of measured and predicted phases of these elements, in the same method. Most of those were relaxed by a learned potential and then loosely by DFT, which in a few left the potential's cell as it was.", "In our tests the cohesive energies of 22 transition metals missed by 0.4 eV per atom on average, and a compound carries its elements' errors in proportion.", "The states at the Fermi level are averaged over about 0.1 eV.", "A label such as Ni1 counts that element's sites, in the structure's order.", "The formation energy is relative to ferromagnetic fcc Ni, fcc Al and α-rhombohedral B.", "Our list of phases has no other structure of this formula, so none was compared.", "The relaxed crystal is itself among the listed phases, one from the Materials Project.", "r²SCAN can give a metal moments that are too large, or that the real one lacks, and can choose the wrong order."], "values": {"formation_energy_eV_per_atom": -0.336, "energy_above_hull_meV_per_atom": 0, "cohesive_energy_eV_per_atom": 5.23, "band_gap_eV": 0.0, "states_at_fermi_level_per_eV_per_atom": 0.53, "unenhanced_sommerfeld_coefficient_mJ_per_K2_per_mol_of_atoms": 1.24, "density_g_per_cm3": 8.08, "volume_Å3_per_atom": 9.58, "magnetic_order": "ferromagnetic", "kind_of_order_is_decided_in_this_method": true, "net_moment_μB_per_formula_unit": 1.89, "dimensions_of_bonding": 3, "is_polar": false, "nearest_neighbours_Å": {"Ni–B": 2.06, "Ni–Ni": 2.37, "Ni–Al": 2.38}, "neighbours": {"Ni1": "12 Ni at 2.48 Å", "Ni2": "3 B at 2.06 Å, 1 Al at 2.38 Å and 9 Ni (3 at 2.43 and 6 at 2.58 Å)", "Ni3": "2 B at 2.06 Å (153° apart), 10 Ni (1 at 2.37, 5 at 2.48 and 4 at 2.58 Å) and 2 Al at 2.85 Å", "Al": "16 Ni (4 at 2.38 and 12 at 2.85 Å)", "B": "8 Ni at 2.06 Å [BNi₈ square antiprism]"}, "lowest_mixture_of_other_formulas": [{"formula": "Ni41Al5B12", "space_group": "R-3m", "share_of_atoms": 0.8, "formation_energy_eV_per_atom": -0.365, "structure_is_from": "the Materials Project"}, {"formula": "Ni3B", "space_group": "Pnma", "share_of_atoms": 0.166, "formation_energy_eV_per_atom": -0.241, "structure_is_from": "the Materials Project"}, {"formula": "Ni", "share_of_atoms": 0.035}], "energy_above_that_mixture_meV_per_atom": -4}, "structure": {"cell": {"a": 10.359}, "sites": [["Ni", "4a", 0, 0, 0], ["Ni", "32f", 0.3826, 0.3826, 0.3826], ["Ni", "48h", 0, 0.169, 0.169], ["Al", "8c", 0.25, 0.25, 0.25], ["B", "24e", 0.2733, 0, 0]], "relaxed_in": "r²SCAN", "before_relaxation": {"source": "a calculated one from the Materials Project", "space_group": "Fm-3m", "cell": {"a": 10.354}, "sites": [["Ni", "4a", 0, 0, 0], ["Ni", "32f", 0.3825, 0.3825, 0.3825], ["Ni", "48h", 0, 0.1691, 0.1691], ["Al", "8c", 0.25, 0.25, 0.25], ["B", "24e", 0.273, 0, 0]]}}, "run_times": {"relaxation_and_ground_state": ["The learned potential PET-OMat, first guess at the structure, which DFT may not use (29 atoms): 7 s on 4 vCPUs (AMD EPYC).", "r²SCAN single point, 4 runs (29 atoms): from 12 s (5×5×5 k-mesh, light settings) to 29 s (5×5×5 k-mesh, spin-polarised, light settings) on 4 vCPUs (Intel Xeon), summing to 92 s.", "r²SCAN single point, 7 runs (spin-polarised): from 16 s (29 atoms, 8×8×8 k-mesh) to 4.4 min (116 atoms, 128 k-points) on 16 vCPUs, summing to 11 min.", "r²SCAN relaxation (29 atoms, 5×5×5 k-mesh, spin-polarised, 4 steps): 15 s on 16 vCPUs (Intel Xeon).", "r²SCAN single point with band energies (29 atoms, 8×8×8 k-mesh, bands at 47 k-points, spin-polarised): 54 s on 16 vCPUs (Intel Xeon).", "Together these used 3.4 vCPU-hours."]}}